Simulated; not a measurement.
{"formula": "Sn2P2Se6", "space_group": "P2_1/c", "property": "surface energy and band edges", "of": {"face": "(0 0 1)", "termination": "Se, with Sn at 0.55 Å beneath it as cut"}, "method": {"name": "r²SCAN+rVV10 on a slab, with HSE06 for the band edges that are marked so", "program": "dft", "known_error": "In our tests on ten faces, ionisation energies were on average 0.4 eV off in HSE06 and 0.8 in r²SCAN, and up to 1.1 and 1.7 too low (MgO), and seven faces' affinities 0.3 and 0.4 eV off on average, and up to 0.9 and 1.2; the surface energy is untested."}, "notes": ["The cut isn't flat, but goes round some atoms.", "The slab is bare and stoichiometric. A learned potential (PET-OMat) chose its cut and starting positions, from which r²SCAN+rVV10 relaxed it, with its middle held. A reconstruction may have been missed.", "The values leave out spin–orbit coupling.", "The remaining notes are on the crystal's structure and ground state.", "The gap in r²SCAN+rVV10 is typically 20 to 30% too narrow, by our tests."], "structure": {"cell": {"a": 6.852, "b": 7.673, "c": 11.909, "beta": 124.36}, "sites": [["Sn", "4e", 0.2482, 0.128, 0.2891], ["P", "4e", 0.1224, 0.6062, 0.0673], ["Se", "4e", 0.1048, 0.1881, 0.9412], ["Se", "4e", 0.2912, 0.6985, 0.9646], ["Se", "4e", 0.3783, 0.0065, 0.7669]], "relaxed_in": "r²SCAN+rVV10", "starting_structure": "a measured one from the Crystallography Open Database", "slab": {"atoms": 60, "thickness_A": 29.5, "surface_cell": {"a": 6.85, "b": 7.67, "gamma": 90.0}}}, "values": {"surface_energy_J_per_m2": 0.29, "ionisation_energy_eV": 5.51, "electron_affinity_eV": 4.15, "ionisation_energy_hse06_eV": 5.71, "electron_affinity_hse06_eV": 3.99, "gap_at_face_eV": 1.36, "tensile_surface_stress_averaged_over_directions_N_per_m": 0.3, "outer_atoms_move_out_from_slab_middle_A": {"Se": 0.12}}, "ground_state": {"method": "r²SCAN+rVV10", "program": "dft", "energy_above_hull_meV_per_atom": 12, "magnetic_order": "none"}, "notes_on_the_results": {"notes": ["The cut breaks 3.8 Sn–Se (3.00 Å) bonds per nm², besides 7.6 Sn–Se (3.43 to 3.46 Å) contacts, for the two new faces together."]}, "run_times": {"this_property": ["The learned potential PET-OMat, first guess at the structure, which DFT may not use (20 atoms): 8 s on 4 vCPUs (Intel Xeon).", "The learned potential PET-OMat, screening and relaxations of candidate slabs, 3 runs (at most 128 atoms): from 72 s (1 face) to 5.6 min (15 faces) on 16 vCPUs, summing to 9.3 min.", "r²SCAN+rVV10 relaxation in a fixed cell (40 atoms, 6 k-points, cell with vacuum, 6 steps): 43 s on 16 vCPUs (AMD EPYC).", "r²SCAN+rVV10 single point, 3 runs: from 14 s (20 atoms, 24 k-points) to 37 s (40 atoms, 6 k-points, cell with vacuum) on 4 vCPUs, summing to 75 s.", "r²SCAN+rVV10 relaxation in a fixed cell, 5 runs (cell with vacuum): from 43 s (40 atoms, 6 k-points, 6 steps) to 82 s (60 atoms, 9 k-points, 6 steps) on 16 vCPUs (AMD EPYC), summing to 5.2 min.", "r²SCAN+rVV10 single point, 8 runs (cell with vacuum): from 12 s (40 atoms, 2 k-points) to 46 s (60 atoms, 9 k-points) on 16 vCPUs (AMD EPYC), summing to 3.6 min.", "r²SCAN+rVV10 single point (20 atoms, 3×3×3 k-mesh): 19 s on 4 vCPUs (AMD EPYC).", "r²SCAN+rVV10 single point with band energies, 4 runs: from 9 s (20 atoms, 36 k-points, bands at 1 k-point) to 1.9 min (60 atoms, 9 k-points, bands at 17 k-points, cell with vacuum) on 16 vCPUs (AMD EPYC), summing to 5.2 min.", "r²SCAN+rVV10 single point with band energies (20 atoms, 18 k-points, bands at 1 k-point): 15 s on 4 vCPUs (AMD EPYC).", "HSE06 single point with band energies (20 atoms, 36 k-points, bands at 6 k-points): 43 s on 32 vCPUs (AMD EPYC).", "HSE06 single point, 3 runs (40 atoms, cell with vacuum): from 47 s (2 k-points) to 76 s (4 k-points) on 16 vCPUs (AMD EPYC), summing to 3.1 min.", "Together these used 7.7 vCPU-hours.", "These runs were for 3 cuts of its faces together."]}}